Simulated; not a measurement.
{"formula": "La6FeRh2", "space_group": "P2_1/c", "property": "Mössbauer parameters", "of": {"nucleus": "57Fe"}, "method": {"name": "r²SCAN", "program": "dft", "known_error": "In our tests its isomer shifts missed 37 measured ones by 0.07 mm/s on average, and its splittings were typically a quarter off, but far more in FeSi, FeP and FeSe and where d orbitals are nearly degenerate."}, "notes": ["The parameters are for atoms at rest. Velocities are for the γ ray of 14.41 keV. The splitting has the sign of eQVzz, for the excited level's tabulated quadrupole moment Q of +160 mb (Stone, IAEA, INDC(NDS)-0833, 2021).", "The isomer shift is against α-iron, at room temperature, from the density at the nucleus by a straight line that is fitted to the measured shifts of 37 sites.", "The remaining notes are on the crystal's structure and ground state.", "r²SCAN puts the magnetic metals Cr, Fe and Co too low in energy beside many of their compounds, so one that has been made can seem unstable, most of all where that element is among its competing phases."], "structure": {"cell": {"a": 6.851, "b": 7.42, "c": 12.283, "beta": 121.69}, "sites": [["La", "4e", 0.0819, 0.0669, 0.2449], ["La", "4e", 0.255, 0.6942, 0.0803], ["La", "4e", 0.3744, 0.1739, 0.0632], ["Fe", "2a", 0, 0, 0], ["Rh", "4e", 0.3125, 0.1057, 0.7741]], "relaxed_in": "r²SCAN", "starting_structure": "a calculated one from the Alexandria database"}, "values": {"sites": {"Fe": {"isomer_shift_mm_per_s": -0.67, "quadrupole_splitting_mm_per_s": -0.63, "Vzz_1e21_V_per_m2": -3.67, "asymmetry": 0.41, "Vzz_axis": "towards a neighbouring La"}}}, "ground_state": {"method": "r²SCAN", "program": "dft", "energy_above_hull_meV_per_atom": 136, "magnetic_order": "none"}, "notes_on_the_results": {"notes": ["By Löwdin's projections, Fe's d orbitals hold 7.09 electrons, and dxy + dx²−y² − (dxz + dyz)/2 − dz² is +0.03, with z along the axis of Vzz. These counts move charge from anions to cations, so they compare only between sites with like neighbours, and to about 0.03 electron. A positive imbalance makes Vzz more positive, but uneven p orbitals, which aren't counted, often outweigh it."]}, "run_times": {"this_property": ["r²SCAN single point with electric field gradients, 2 runs (18 atoms): 61 s (180 k-points) and 76 s (360 k-points) on 16 vCPUs (Intel Xeon).", "r²SCAN single point (18 atoms, 180 k-points): 28 s on 16 vCPUs (AMD EPYC).", "Together these used 44 vCPU-minutes."]}}